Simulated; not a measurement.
{"formula": "Zr2NbRu5B2", "space_group": "P4/mbm", "property": "orbital make-up of the electronic states", "method": {"name": "r²SCAN, with Löwdin's projections of the states", "program": "our DFT code", "known_error": "In our tests on 61 crystals, our DFT code and VASP agreed within 0.05 eV on a centre and 1 point on a share nine times in ten, but another choice of orbitals often changes a share by 10 to 60% of itself, and typically moves a centre by 0.1 eV, or by 0.3 for an early metal's d and 0.7 for a metal's p."}, "notes": ["Our DFT code projects the states on free atoms' orbitals, made orthogonal by Löwdin's method, and our own script averages over energy, so counts and shares are approximate.", "A shell's centre is the mean energy of the middle 80% of its filled states, over all its element's atoms, and its marks are the means around their 10% and 90% points. Its count includes its share of the bonds, so a formally empty shell has one too.", "Energies are from the Fermi level, and states are counted down to −12 eV, or −17 for Zr 4d, Nb 4d and B 2p. A shell may have gaps between its marks, so its centre is a mean and needn't be a level. Weight in a distant band can pull a mark far out, and the centre too.", "Densities of states are of both spins, and are converged to about 5%, except beside narrow peaks and in dips. Those at the Fermi level are averaged over about 0.1 eV, so beside a steep edge they take in its tail.", "The rest of the states lies in shells that aren't named, such as most elements' outer s, or in no orbital, as between the atoms. Most metals' empty p shells aren't projected on, so their neighbours' counts and shares take in part of that weight."], "structure": {"cell": {"a": 9.442, "c": 3.097}, "sites": [["Zr", "4g", 0.1753, 0.6753, 0], ["Nb", "2a", 0, 0, 0], ["Ru", "2c", 0, 0.5, 0.5], ["Ru", "8j", 0.0709, 0.2179, 0.5], ["B", "4g", 0.3786, 0.8786, 0]], "relaxed_in": "r²SCAN", "starting_structure": "a calculated one from the Alexandria database"}, "values": {"filled_shells": {"Zr 4d": {"electrons_per_atom": 2.8, "centre_eV": -2.61, "lower_mark_eV": -5.2, "upper_mark_eV": -0.7}, "Nb 4d": {"electrons_per_atom": 4.0, "centre_eV": -2.88, "lower_mark_eV": -4.7, "upper_mark_eV": -1.0}, "Ru 4d": {"electrons_per_atom": 7.2, "centre_eV": -2.71, "lower_mark_eV": -5.1, "upper_mark_eV": -0.8}, "B 2p": {"electrons_per_atom": 2.4, "centre_eV": -4.05, "lower_mark_eV": -5.8, "upper_mark_eV": -1.2}}, "states_at_the_fermi_level_per_eV_per_atom": 0.27, "mean_states_per_eV_per_atom_in_ranges_from_the_fermi_level": {"−1.5 to 0 eV": 0.87, "−0.3 to 0 eV": 0.47, "0 to 0.3 eV": 0.2, "0 to 1.5 eV": 0.38}, "shares_at_the_fermi_level_percent": {"Ru 4d": 45, "Zr 4d": 17, "B 2p": 9, "Nb 4d": 8, "the rest": 21}, "states_at_the_fermi_level_per_eV_per_atom_of_its_element": {"Zr 4d": 0.22, "Nb 4d": 0.22, "Ru 4d": 0.24, "B 2p": 0.12}}, "ground_state": {"method": "r²SCAN", "program": "our DFT code", "energy_above_hull_meV_per_atom": 0, "magnetic_order": "none"}, "notes_on_the_results": {"notes": ["Within 1.5 eV of the Fermi level the density of states, per eV and atom and averaged over about 0.1 eV, is highest (1.25) at −1.30 eV. Within 1.5 eV of the Fermi level it is lowest (0.15) at +0.65 eV."]}, "run_times": {"this_property": ["Our DFT code, r²SCAN single point with density of states (20 atoms, 176 k-points, 1,029-point k-mesh for the density of states): 29 s on 16 vCPUs (AMD EPYC)."]}}